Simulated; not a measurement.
{"material": "amorphous W₃₀Ni₂₅P₂₅Ta₂₀", "nominal_atomic_percent": {"Ni": 25.0, "P": 25.0, "Ta": 20.0, "W": 30.0}, "how_its_cells_were_made": "The learned potential PET-MAD-S 1.6 cooled 6 melts of about 99 atoms (starting temperature 2600 to 2900 K) at 29 to 32 K/ps, with its pressure corrected to DFT's, to 45% of their starting temperature, and then to 300 K in a few ps. VASP, in r²SCAN at one k-point, without spin, then relaxed each glass's atoms and volume at 0 K. So fast a quench leaves more disorder than a real glass has, and the composition may really crystallise or unmix.", "cell": "Number 4 of 6. One cell's values scatter about the glass's.", "atoms_in_the_cell": {"Ni": 26, "P": 26, "Ta": 20, "W": 31}, "structure": {"method": "A learned potential's quench, relaxed in r²SCAN by VASP.", "cubic_cell_side_angstrom": 11.323, "positions_angstrom": {"Ni": [[11.17, 0.47, 10.68], [6.82, 1.79, 9.61], [2.46, 7.21, 10.29], [5.45, 1.08, 1.79], [0.86, 2.47, 0.48], [6.31, 11.2, 11.2], [1.6, 8.59, 0.81], [4.72, 7.32, 3.63], [6.34, 1.93, 7.38], [2.85, 9.63, 9.24], [9.28, 1.13, 9.13], [5.89, 3.95, 1.67], [7.24, 9.48, 6.37], [9.52, 11.14, 6.97], [8.5, 6.92, 5.83], [8.75, 11.26, 11.24], [2.64, 7.19, 6.43], [4.88, 1.15, 5.57], [3.14, 3.77, 1.52], [2.23, 3.11, 7.85], [5.11, 3.66, 5.98], [9.1, 4.54, 5.23], [2.54, 4.72, 4.12], [7.02, 7.64, 7.93], [2.91, 2.62, 5.46], [1.61, 4.95, 10.97]], "P": [[8.04, 8.6, 1.59], [5.94, 0.62, 3.75], [3.0, 9.25, 5.61], [10.45, 10.44, 3.1], [2.97, 1.57, 1.59], [5.74, 11.01, 6.91], [6.36, 3.9, 10.85], [1.34, 1.15, 5.17], [2.85, 4.74, 6.37], [10.69, 5.5, 6.44], [3.83, 8.07, 0.86], [1.04, 4.42, 1.72], [4.08, 2.0, 7.43], [7.88, 4.9, 2.17], [2.59, 3.3, 10.03], [1.96, 7.01, 4.38], [10.14, 3.22, 3.77], [10.84, 5.35, 10.21], [9.72, 10.17, 9.64], [7.18, 3.07, 5.56], [6.14, 7.51, 5.83], [4.22, 6.61, 9.19], [1.28, 10.21, 10.77], [9.82, 2.14, 11.05], [4.49, 5.28, 2.81], [1.67, 8.04, 8.21]], "Ta": [[8.83, 6.25, 0.18], [7.77, 2.56, 3.2], [6.28, 6.76, 1.42], [9.28, 6.19, 8.42], [4.59, 8.82, 7.53], [10.28, 9.32, 0.8], [8.03, 11.0, 2.55], [7.9, 8.5, 10.35], [5.56, 9.58, 1.99], [11.28, 3.11, 9.25], [4.84, 3.86, 8.81], [7.31, 10.71, 8.74], [0.65, 10.15, 5.37], [0.38, 3.39, 5.91], [0.02, 5.47, 3.85], [4.55, 2.86, 3.55], [6.64, 5.34, 4.3], [3.27, 0.31, 3.73], [1.27, 5.57, 8.27], [3.61, 10.73, 0.4]], "W": [[4.89, 5.94, 7.05], [1.18, 2.48, 3.16], [9.32, 9.4, 4.91], [4.72, 0.16, 9.2], [11.04, 7.81, 9.88], [0.22, 1.2, 7.34], [7.67, 0.63, 5.48], [10.14, 0.99, 4.72], [4.58, 2.16, 11.06], [4.34, 5.51, 0.07], [7.25, 4.77, 7.25], [2.47, 6.41, 2.0], [7.18, 8.31, 3.89], [2.16, 0.89, 9.44], [2.84, 11.32, 7.04], [10.24, 1.22, 1.93], [1.18, 11.04, 1.81], [11.31, 6.58, 1.07], [9.08, 2.56, 7.2], [2.84, 9.07, 3.09], [8.58, 3.83, 9.75], [9.94, 3.95, 1.44], [0.4, 10.09, 8.37], [5.19, 9.86, 4.77], [0.26, 8.3, 3.16], [9.31, 8.78, 7.64], [11.25, 7.77, 6.32], [5.2, 8.71, 10.27], [6.61, 6.06, 9.76], [7.54, 2.04, 0.6], [9.16, 6.86, 3.01]]}}, "density": {"method": "The volume that VASP's r²SCAN gave after the learned potential's quench.", "known_error": "Against 31 measured amorphous metals it was 3% high on average, and its root-mean-square error in a change was 9%.", "g_per_cm3": 13.3}, "resistivity": {"method": "Calculated by the Kubo–Greenwood formula, in r²SCAN without spin, by our plane-wave PAW DFT code, at 500 eV on a shifted 3×3×3 mesh. The formula's delta function is broadened to a half-width of 0.1 eV at 1/e of its height. The conductivity is averaged over the axes. The structure is VASP's relaxed one, with no thermal motion, so the temperature enters only by the Fermi function. Spin–orbit coupling, localisation beyond the cell, and a real sample's impurities, voids and surfaces are left out.", "known_error": "It narrowly missed our bar on 93 measured amorphous metals with under 40% of Mn, Fe and Co. It was about 10% low on average, and the root-mean-square error of the logarithm was 26% (32% among films), against 53% for one constant. By a split made afterwards, the 71 that are based on transition metals give 21% against 28%, with 83% of clearly different pairs in the right order, where our bar is 85%. All ten that measure over 300 µΩ cm came out at 0.4 to 0.7 of that. Only one of the 93 held nitrogen, and none was a boride or phosphide of an early transition metal.", "at_300_k_microohm_cm": 188.0, "at_other_broadenings_microohm_cm": {"0.05 eV": 189.0, "0.2 eV": 181.0, "0.4 eV": 174.0}, "notes_on_the_results": {"cautions": ["Among the checked alloys that were calculated at 100 to 200 µΩ cm, one constant did as well as this method (22%), so a small difference from another such alloy may not be real."]}}, "density_of_states": {"method": "Our sums over the same levels, in r²SCAN without spin, by our plane-wave PAW DFT code, each broadened by exp(−x²/s²) with s = 0.15 eV, and counting both spins.", "known_error": "It wasn't checked against measurements. A measured Sommerfeld coefficient is larger than the bare one, by the electrons' coupling to vibrations and spins.", "at_the_fermi_level_per_ev_and_atom": 0.54}, "run_times": ["r²SCAN ground state and Kubo–Greenwood sums in our DFT code (103 atoms): 234 s on 16 vCPUs (AMD EPYC)."]}